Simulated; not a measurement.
{"formula": "Nb12MoIn3", "space_group": "Pmmm", "property": "orbital make-up of the electronic states", "method": {"name": "r²SCAN, with Löwdin's projections of the states", "program": "our DFT code", "known_error": "In our tests on 61 crystals, our DFT code and VASP agreed within 0.05 eV on a centre and 1 point on a share nine times in ten, but another choice of orbitals often changes a share by 10 to 60% of itself, and typically moves a centre by 0.1 eV, or by 0.3 for an early metal's d and 0.7 for a metal's p."}, "notes": ["Our DFT code projects the states on free atoms' orbitals, made orthogonal by Löwdin's method, and our own script averages over energy, so counts and shares are approximate.", "A shell's centre is the mean energy of the middle 80% of its filled states, over all its element's atoms, and its marks are the means around their 10% and 90% points. Its count includes its share of the bonds, so a formally empty shell has one too.", "Energies are from the Fermi level, and states are counted down to −17 eV. A shell may have gaps between its marks, so its centre is a mean and needn't be a level. Weight in a distant band can pull a mark far out, and the centre too.", "Densities of states are of both spins, and are converged to about 5%, except beside narrow peaks and in dips. Those at the Fermi level are averaged over about 0.1 eV, so beside a steep edge they take in its tail.", "The rest of the states lies in shells that aren't named, such as most elements' outer s, or in no orbital, as between the atoms. Most metals' empty p shells aren't projected on, so their neighbours' counts and shares take in part of that weight.", "These states are calculated without spin–orbit coupling, which would split In 5p."], "values": {"filled_shells": {"Nb 4d": {"electrons_per_atom": 4.2, "centre_eV": -1.79, "lower_mark_eV": -3.7, "upper_mark_eV": -0.4}, "Mo 4d": {"electrons_per_atom": 5.2, "centre_eV": -1.95, "lower_mark_eV": -3.4, "upper_mark_eV": -0.5}, "In 5s": {"electrons_per_atom": 1.0, "centre_eV": -6.49, "lower_mark_eV": -7.4, "upper_mark_eV": -3.4}, "In 5p": {"electrons_per_atom": 2.3, "centre_eV": -2.55, "lower_mark_eV": -4.2, "upper_mark_eV": -0.8}}, "states_at_the_fermi_level_per_eV_per_atom": 0.97, "mean_states_per_eV_per_atom_in_ranges_from_the_fermi_level": {"−1.5 to 0 eV": 1.11, "−0.3 to 0 eV": 1.12, "0 to 0.3 eV": 0.88, "0 to 1.5 eV": 0.67}, "shares_at_the_fermi_level_percent": {"Nb 4d": 83, "In 5p": 5, "Mo 4d": 3, "the rest": 8}, "states_at_the_fermi_level_per_eV_per_atom_of_its_element": {"Nb 4d": 1.08, "Mo 4d": 0.45, "In 5s": 0.024, "In 5p": 0.27}}, "structure": {"cell": {"a": 5.267, "b": 5.3, "c": 10.554}, "sites": [["Nb", "2i", 0.2593, 0, 0], ["Nb", "2j", 0.2506, 0, 0.5], ["Nb", "2r", 0, 0.5, 0.1181], ["Nb", "2r", 0, 0.5, 0.3719], ["Nb", "4v", 0.5, 0.2583, 0.2433], ["Mo", "1f", 0.5, 0.5, 0], ["In", "1h", 0.5, 0.5, 0.5], ["In", "2q", 0, 0, 0.2494]], "relaxed_in": "r²SCAN", "starting_structure": "a calculated one from the Alexandria database"}, "ground_state": {"method": "r²SCAN", "program": "our DFT code", "energy_above_hull_meV_per_atom": 14, "magnetic_order": "none"}, "notes_on_the_results": {"notes": ["Within 1.5 eV of the Fermi level the density of states, per eV and atom and averaged over about 0.1 eV, is highest (1.24) at −1.05 eV. Within 1.5 eV of the Fermi level it is lowest (0.51) at +0.70 eV."]}, "run_times": {"this_property": ["Our DFT code, r²SCAN single point with density of states (16 atoms, 196 k-points, 1,183-point k-mesh for the density of states): 34 s on 16 vCPUs (AMD EPYC)."]}}